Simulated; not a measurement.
{"formula": "CdPo", "space_group": "F-43m", "property": "optical response and colour of a metal", "method": {"name": "r²SCAN+rVV10", "program": "dft", "known_error": "In our tests on 21 metals, its reflectance near 633 nm missed the measured one by 4 percentage points in the median, but by 19 to 28 in copper, TiN and AuAl₂, and in an earlier test by 38 in VN."}, "notes": ["The spectrum is that of independent particles, without local fields or spin–orbit coupling. The free electrons' damping isn't calculated, but taken as 0.1 eV. The transitions between bands are smeared by 0.1 eV, and their lifetimes, which would smooth peaks and dips, are left out.", "A reflectance is a flat surface's at normal incidence, and the colour is that of its mirror reflection in daylight. They and ε are means over polarisations. The film is free-standing and has that mean ε, and the sunlight is AM1.5G. The sphere is far smaller than the wavelength, and a value for a range is a mean over photon energy.", "The remaining notes are on the crystal's structure and ground state.", "Nearly all the compounds of Po from which the hull is built are copies of like elements' compounds, so a missing competing phase is likelier than usual."], "caution": "Some of these results are doubtful; see the notes after them.", "structure": {"cell": {"a": 6.706}, "sites": [["Cd", "4a", 0, 0, 0], ["Po", "4c", 0.25, 0.25, 0.25]], "relaxed_in": "r²SCAN+rVV10", "starting_structure": "a measured one from the Crystallography Open Database"}, "values": {"unscreened_plasma_energy_of_free_electrons_eV": null, "lowest_plasmon_eV": null, "interband_onset_eV": null, "reflectance_percent": {"450 nm": 34, "550 nm": 39, "633 nm": 34, "650 nm": 33}, "permittivity_at_633_nm": {"ε1": 13, "ε2": 4.9}, "interband_ε2": {"0.5 eV": 2.8, "0.75 eV": 2.7, "1 eV": 2.8, "1.25 eV": 3.0, "1.5 eV": 3.3, "2 eV": 5.3, "3 eV": 7.7, "5 eV": 7.1}, "colour_CIELAB": {"L*": 68, "a*": -6, "b*": 4, "C*": 7}, "sunlight_absorbed_by_an_opaque_piece_percent": 68, "daylight_through_a_10_nm_film_percent": 39, "absorption_of_a_small_sphere_in_water_um2_per_um3": {"400 to 700 nm": 10, "700 to 1350 nm": 2.1}, "mean_interband_ε2_from_800_to_2500_nm": 2.9}, "ground_state": {"method": "r²SCAN+rVV10", "program": "dft", "energy_above_hull_meV_per_atom": 0, "magnetic_order": "none"}, "notes_on_the_results": {"notes": ["In this method it is a semimetal, whose few free carriers depend on how the Fermi level is smeared. Their plasma energy comes out about 0.2 eV, which is too rough to count as a value, and the plasmon gets none either.", "Up to 8 eV, the mean ε₂ of the transitions between bands has local peaks of 11 at 2.4 eV, 20 at 4.4 eV and 8.9 at 5.8 eV. It is already over 1 at 0.3 eV, the lowest energy that is looked at, so no onset is given.", "Between 0.5 and 5 eV, a small sphere of it in water absorbs with its most prominent peak at 3.40 eV, where its cross-section for each volume is 19 μm² per μm³ and ε is 5.7 + 6.7i. By 5 eV that cross-section has risen further, to 74. The sphere's plasmon needs ε₁ near −3.5 and a small ε₂.", "The remaining notes are on the crystal's structure and ground state.", "The ground state's bands, in r²SCAN+rVV10, touch or overlap only slightly, and that functional can close a real gap."]}, "run_times": {"this_property": ["r²SCAN+rVV10 single point with independent-particle optics (2 atoms, 9×9×9 k-mesh, 21 empty bands): 46 s on 4 vCPUs (AMD EPYC)."]}}